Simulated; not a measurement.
{"formula": "VFeCoSi", "space_group": "F-43m", "property": "magnetocrystalline anisotropy and orbital moments", "method": {"name": "r²SCAN with spin–orbit coupling, by second variation with a local stand-in for r²SCAN's exchange–correlation kernel in the spins' response", "program": "dft", "known_error": "We haven't tested its orbital moments against measurements."}, "notes": ["Orbital moments are means over a site's atoms, within atomic spheres, in second variation, and positive where parallel to the atom's spin.", "The finest k-mesh has 1,024 points, with 38 empty bands and a smearing of 0.1 eV.", "The remaining notes are on the crystal's structure and ground state.", "r²SCAN puts the magnetic metals Cr, Fe and Co too low in energy beside many of their compounds, so one that has been made can seem unstable, most of all where that element is among its competing phases.", "r²SCAN can give a metal moments that are too large, or that the real one lacks, and can choose the wrong order."], "values": {"anisotropy_constant_MJ_per_m3": null, "spin_magnetisation_T": 0.52, "orbital_moments_μB": {"spins along a": {"V": 0.006, "Fe": -0.003, "Co": 0.026}}}, "measured": ["Measured on VFeCoSi (alloy, Fm-3m): saturation moment per atom 0.525 μB (film, 10 K, saturation magnetisation)."], "structure": {"cell": {"a": 5.616}, "sites": [["V", "4a", 0, 0, 0], ["Fe", "4c", 0.25, 0.25, 0.25], ["Co", "4d", 0.75, 0.75, 0.75], ["Si", "4b", 0.5, 0.5, 0.5]], "relaxed_in": "r²SCAN", "starting_structure": "a calculated one from the Materials Project"}, "ground_state": {"method": "r²SCAN", "program": "dft", "energy_above_hull_meV_per_atom": 33, "magnetic_order": "ferromagnetic"}, "notes_on_the_results": {"notes": ["Spin–orbit coupling is added to the collinear state by second variation. In r²SCAN the spin moments within atomic spheres are V 0.04, Fe 0.88, Co 1.27 μB.", "The crystal and its order are cubic, so to second order in the coupling no direction is favoured. The fourth-order constant that is left isn't calculated. In a metal it is usually some hundredths of a MJ/m³, but can be much more where an atom has a large orbital moment."]}, "run_times": {"this_property": ["r²SCAN single point with force-theorem magnetic anisotropy (4 atoms, 1,024 k-points, spin-polarised): 31 s on 4 vCPUs (Intel Xeon)."]}}